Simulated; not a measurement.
{"fragment": "HMe-amd", "formula": "C4H10N2", "abbreviations": {"HMe-amd": "N,N'-dimethylacetamidine, C4H10N2"}, "face": "Co(0001)", "about": "Part of a network of reactions for the thermal atomic layer deposition of Co on itself. The slab was cut from the crystal at rev-vdW-DF2's lattice (a = 2.478, c = 4.003 Å), and is 6.0 Å thick, with its lowest 50% of atoms held. It's a magnet in rev-vdW-DF2, with up to 1.7 μB on an atom, and the learned potentials that proposed its structures take no spin. In rev-vdW-DF2's tests of this slab with Cl, CO and an adatom, a finer k-mesh than the energies' moved an energy of adsorption by up to 0.02 eV (1.2%), a wider cell (where the site was the same) by 0.01 eV (0.7%), and more held layers by 0.02 eV (0.9%), where the percentages are of those energies' mean size. r²SCAN+rVV10 makes the clean slab a stronger magnet than rev-vdW-DF2 does (1.80 μB an atom against 1.67), and can stand apart on it: counted from CH₄ and H₂, it puts a C atom 0.67 eV higher, against at most 0.13 on the pure metals without spin.", "method": "Plane-wave PAW DFT. rev-vdW-DF2 made the structures and vibrations, from starts that learned potentials proposed, and r²SCAN+rVV10, optB88-vdW and RPBE are single points on those structures. optB88-vdW is close kin to rev-vdW-DF2, so their agreement shows little, and RPBE has no dispersion, so it binds large fragments too weakly. A star marks what is adsorbed. Each fragment is alone in its cell on a clean face, where a film that grows is crowded and rough. Energies are electronic, with no zero-point energy unless they say so. The slab is Co64, with its lowest 32 atoms held, in a cell of 0.85 nm² by 22.5 Å, with a dipole correction. Its k-mesh is 2×2 shifted for structures and 3×3 shifted for energies, which are extrapolated from a Gaussian smearing of 0.2 eV. Each energy had a search for lower electronic states. rev-vdW-DF2's also tested for a magnet, and the other methods have spin only where it found one. Free molecules and solids were relaxed in rev-vdW-DF2 too, in cells and meshes of their own, and each method has one cutoff for them and the slab. Atoms count as bonded within 1.22 times the sum of their covalent radii plus 0.1 Å, and hollows of different stacking aren't told apart. Wavenumbers are with the slab held still, so by the reduced mass the stretch of a bond to one of its atoms is too low, by up to about half where that atom is much the lighter.", "search": "The learned potential PET-MAD relaxed 112 starts, which were made by docking it at random sites. It then tried 96 changes to the lowest. Another learned potential relaxed 144 more starts. DFT relaxed 2 of the proposed structures.", "known_errors": ["Against 9 binding energies of H, O and small molecules on Ru, Rh and Ir, derived from measurements, the mean absolute error was 0.33 eV (29% of the mean size) in rev-vdW-DF2, 0.49 (43%) in r²SCAN+rVV10, 0.33 (29%) in optB88-vdW and 0.29 (25%) in RPBE. In rev-vdW-DF2, all of them were too strong. RPBE's error is mostly that of NH₃ and two alkanes, which it binds too weakly or not at all. In rev-vdW-DF2, 7 differences between them of over 0.2 eV (0.61 on average) were 25% off, and 100% had the right sign. So rev-vdW-DF2 missed our pass mark (0.2 eV and 25%, with differences under 50% off and 85% right in sign). Trends between faces are barely tested. No measured case had a halogen, a precursor or a large ligand, or was on Mo or a compound.", "A random 75 early fragments were searched again, about three times as hard and from another seed. In rev-vdW-DF2 that found a state over 0.1 eV lower (3% of a mean formation energy) in 6 of them, by at most 0.8 eV. The larger ones among them had had about 50 to 65 starts on PET-MAD, where later ones have 112."], "first_starts_that_became_something_else_on_PET-MAD": {"CH3NHC(CH2)NCH3* + H*": 3}, "adsorption_energy_eV": {"reaction": "HMe-amd(g) → HMe-amd*", "rev-vdW-DF2": -1.53, "r²SCAN+rVV10": -1.77, "optB88-vdW": -1.52, "RPBE": 0.25, "range": "2.02 eV, 159% of their mean size (0.25 eV without RPBE)", "signs": "differ, but only by RPBE's"}, "formation_energy_eV": {"reaction": "4 CH4(g) + 2 NH3(g) → HMe-amd* + 6 H2(g)", "rev-vdW-DF2": 3.01, "r²SCAN+rVV10": 3.37, "optB88-vdW": 2.97, "RPBE": 5.57, "range": "2.60 eV, 70% of their mean size (0.40 eV without RPBE)", "signs": "agree"}, "desorption": {"about": "Whole, by detailed balance with an ideal gas, assuming that every collision sticks with no barrier, on 15 sites a nm². It may react sooner. The adsorbate's atoms vibrate harmonically on a rigid slab, with imaginary modes and those under 50 cm⁻¹ raised to that, which understates the entropy of what is loosely bound.", "°C": [200, 300, 400], "rev-vdW-DF2_zero_point_change_on_adsorbing_eV": 0.04, "free_energy_of_adsorption_at_10_Pa_eV": {"rev-vdW-DF2": [-0.01, 0.3, 0.61], "r²SCAN+rVV10": [-0.25, 0.06, 0.37], "optB88-vdW": [0.0, 0.31, 0.62]}, "log10_rate_constant_per_s": {"rev-vdW-DF2": [3.8, 6.5, 8.4], "r²SCAN+rVV10": [1.3, 4.4, 6.6], "optB88-vdW": [3.9, 6.6, 8.5], "range": [2.6, 2.2, 1.9]}, "unbound_at_this_structure_or_too_weakly_bound_for_a_rate_in": ["RPBE"]}, "in_rev-vdW-DF2": {"bonded": "N to 2 Co; C to 1 Co; N to 1 Co", "bonds_to_the_slab_Å": {"N5–Co(s)": [2.01, 2.04], "C6–Co(s)": [2.02], "N11–Co(s)": [2.03]}, "own_bonds_Å": {"C1–N5": 1.47, "N5–C6": 1.39, "C6–C7": 1.51, "C6–N11": 1.46, "N11–C13": 1.48}, "bader_charge_e": -0.36, "bader_charges_e": {"C1": 0.29, "N5": -1.06, "C6": 0.57, "C7": 0.02, "N11": -0.97, "C13": 0.29}, "work_function_eV": {"clean": 5.21, "with_it": 3.58}, "d_band_centre_of_the_bonded_atoms_when_clean_eV": -1.39, "moment_of_the_cell_μB": {"clean": 106.89, "with_it": 105.7}, "largest_move_of_a_slab_atom_Å": 0.21, "wavenumbers_cm-1": "92 100 110 150 161 198 219 224 244 246 292 353 371 500 525 594 725 873 926 990 1000 1020 1070 1080 1115 1126 1163 1280 1348 1380 1385 1400 1405 1413 1428 1433 1440 1446 2872 2893 2915 2928 2979 2986 3003 3028 3031 3309", "poses_and_their_eV_above_it_on_the_structures_mesh": [["N to 2 Co; C to 1 Co; N to 1 Co", 0.0], ["N to 2 Co; C to 1 Co; N to 1 Co", 0.04]], "structure_Å": "C1 0.00 0.00 2.63; H2 0.00 0.61 3.56; H3 -0.13 -1.06 2.89; H4 0.99 0.12 2.16; N5 -1.04 0.51 1.73; C6 -2.36 0.23 2.06; C7 -2.72 -0.77 3.14; H8 -2.50 -0.37 4.15; H9 -3.80 -0.99 3.08; H10 -2.19 -1.72 3.01; N11 -3.21 1.42 2.04; H12 -4.18 1.13 2.24; C13 -2.81 2.49 3.00; H14 -3.52 3.32 2.89; H15 -1.81 2.84 2.73; H16 -2.82 2.11 4.04; Co(s) -1.94 -0.46 0.21; Co(s) -0.68 1.71 0.12; Co(s) -3.24 1.75 0.04"}, "run_times": ["a search for a fragment's poses with the learned potential PET-MAD (80 atoms): 1,343 s on 16 vCPUs (Intel Xeon).", "relaxations with a learned potential, and not DFT (80 atoms): 22 s on one shared H100.", "rev-vdW-DF2 relaxation of a slab, 3 runs (64 to 80 atoms): 82 to 330 s each on 16 vCPUs (AMD EPYC, Intel Xeon).", "rev-vdW-DF2 single point on a slab, with a search for lower electronic states, 3 runs (64 to 80 atoms): 138 to 419 s each on 16 vCPUs (Intel Xeon).", "r²SCAN+rVV10 single point on a slab, with a search for lower electronic states, 2 runs (64 to 80 atoms): 241 to 598 s each on 16 vCPUs (AMD EPYC).", "optB88-vdW single point on a slab, with a search for lower electronic states, 2 runs (64 to 80 atoms): 216 to 277 s each on 16 vCPUs (AMD EPYC, Intel Xeon).", "RPBE single point on a slab, with a search for lower electronic states, 2 runs (64 to 80 atoms): 124 to 161 s each on 16 vCPUs (AMD EPYC, Intel Xeon).", "rev-vdW-DF2 force constants of an adsorbate by finite differences in the DFT code, 3 runs (80 atoms): 535 to 1,019 s each on 16 vCPUs (AMD EPYC, Intel Xeon)."]}